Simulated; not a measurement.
{"material": "amorphous Si₀.₉Ta₀.₁O₁.₄₉N₀.₃₇ on GaN", "family": "amorphous insulators on GaN and silicon carbide", "design": {"channel": "GaN", "host": "Si", "guest": "Ta", "share": 0.1, "nitrogen": 0.2}, "what": "one periodic stack of amorphous Si₀.₉Ta₀.₁O₁.₄₉N₀.₃₇ and GaN(0001), with two interfaces", "formula": "Ga120Ta4H18N138O70Si39", "method": "Quenched from the melt with the learned potential PET-MAD, and partly relaxed in r²SCAN with the channel's inner planes held. The barriers use this stack's line-up, HSE06 edges for the channel, and dielectric-dependent PBE0 edges for the vibrating glass. The channel is two mirrored halves, whose backs are capped with hydrogen and face each other across a gap.", "check_against_measurements": {"summary": "Barriers for holes were compared with 18 photoemission values from three groups, mostly of simple oxides on GaN. A change of insulator within one group's values was 0.63 eV off, against 1.03 eV for predicting no change, but among the metal oxides alone it was hardly better than predicting no change. Barriers for electrons failed the same check (1.6 eV off, no better than no change), and oxynitrides, the interface's own dipole and the other properties are unchecked.", "properties": {"barrier for holes": {"bar": "missed, with an error in a change of 0.63 eV, where 0.5 was allowed and predicting no change gives 1.03", "least_change_taken_as_resolved": "0.65 eV"}}, "failed": {"barrier for electrons": "an error in a change of 1.63 eV, against a bar of 0.50 and 1.60 for predicting no change"}}, "known_limit": "Against 12 measured cases on GaN and SiC, ten of this method's conduction edges were within about 0.8 eV, as often high as low. MgO's was about 3 eV too low, and that of an oxide of Al and Ti 1.5 eV too high. So a change in the barrier for electrons between insulators was no better than predicting none.", "caveats": ["By our own rule, a cell is partly crystallised if its cations' strongest Bragg peak is over half a perfect crystal's. Glassy ones have 0.15 to 0.4 of it, and some lie between.", "The hybrid's gaps of these glasses can miss those of real films by about 2 eV either way. Silica's is 9.9 eV against a measured 8.9 (Afanas'ev and Stesmans, 2000), and MgO's barriers on GaN are 2.3 eV for holes and 0.1 for electrons, against a measured 1.2 and 2.8 (Supardan and colleagues, 2019)."], "against_photoemission": "This very pair wasn't compared. In the check's SiO₂ on GaN, the barrier for holes is within 0.1 eV of the median of 2 series of measurements (whose values span 1.2 eV). Nitrogen moves the valence edge, and this design may miss by another amount.", "quench_ps": 13.8, "partly_crystallised": false, "strongest_bragg_peak_of_the_cations": 0.219, "barriers_ev": {"electrons": 2.732, "holes": 1.155}, "r2scan_gap_at_one_k_point_ev": 1.715, "largest_force_left_ev_angstrom": 0.037, "structure_from_learned_potential": {"lattice_angstrom": [[9.567, 5.524, 0.0], [-9.567, 5.524, 0.0], [0.0, 0.0, 48.441]], "sites_fractional": [["Ga", 0.9874, 0.4933, 0.5765], ["Ga", 0.1525, 0.8274, 0.5835], ["Ga", 0.9926, 0.0019, 0.5773], ["Ga", 0.1627, 0.3344, 0.5788], ["Ga", 0.3271, 0.6686, 0.5819], ["Ga", 0.3246, 0.1603, 0.5791], ["Ga", 0.4896, 0.4968, 0.576], ["Ga", 0.6672, 0.8343, 0.5781], ["Ga", 0.5034, 0.9917, 0.5849], ["Ga", 0.6551, 0.3322, 0.5807], ["Ga", 0.8272, 0.6646, 0.5739], ["Ga", 0.8337, 0.1716, 0.5777], ["N", 0.1571, 0.6655, 0.568], ["N", 0.3307, 0.9917, 0.57], ["N", 0.1651, 0.1685, 0.5655], ["N", 0.3242, 0.5036, 0.5657], ["N", 0.4964, 0.8294, 0.5664], ["N", 0.4897, 0.3254, 0.5654], ["N", 0.6594, 0.6646, 0.565], ["N", 0.8303, 0.0047, 0.5641], ["N", 0.6605, 0.1655, 0.5686], ["N", 0.8209, 0.4941, 0.5635], ["N", 0.9956, 0.8349, 0.5651], ["N", 0.9969, 0.3326, 0.5643], ["Ga", 0.1662, 0.6674, 0.5267], ["Ga", 0.3336, 0.9978, 0.5276], ["Ga", 0.1673, 0.1676, 0.5254], ["Ga", 0.3312, 0.5012, 0.5257], ["Ga", 0.499, 0.8329, 0.5264], ["Ga", 0.4992, 0.3315, 0.5254], ["Ga", 0.6654, 0.667, 0.5247], ["Ga", 0.8332, 0.0008, 0.5247], ["Ga", 0.6648, 0.166, 0.5269], ["Ga", 0.8313, 0.4981, 0.5244], ["Ga", 0.0012, 0.8344, 0.5252], ["Ga", 0.9997, 0.3327, 0.5248], ["N", 0.0, 0.5, 0.5124], ["N", 0.1667, 0.8333, 0.5124], ["N", 0.0, 0.0, 0.5124], ["N", 0.1667, 0.3333, 0.5124], ["N", 0.3333, 0.6667, 0.5124], ["N", 0.3333, 0.1667, 0.5124], ["N", 0.5, 0.5, 0.5124], ["N", 0.6667, 0.8333, 0.5124], ["N", 0.5, 0.0, 0.5124], ["N", 0.6667, 0.3333, 0.5124], ["N", 0.8333, 0.6667, 0.5124], ["N", 0.8333, 0.1667, 0.5124], ["Ga", 0.0, 0.5, 0.472], ["Ga", 0.1667, 0.8333, 0.472], ["Ga", 0.0, 0.0, 0.472], ["Ga", 0.1667, 0.3333, 0.472], ["Ga", 0.3333, 0.6667, 0.472], ["Ga", 0.3333, 0.1667, 0.472], ["Ga", 0.5, 0.5, 0.472], ["Ga", 0.6667, 0.8333, 0.472], ["Ga", 0.5, 0.0, 0.472], ["Ga", 0.6667, 0.3333, 0.472], ["Ga", 0.8333, 0.6667, 0.472], ["Ga", 0.8333, 0.1667, 0.472], ["N", 0.1667, 0.6667, 0.4588], ["N", 0.3333, 1.0, 0.4588], ["N", 0.1667, 0.1667, 0.4588], ["N", 0.3333, 0.5, 0.4588], ["N", 0.5, 0.8333, 0.4588], ["N", 0.5, 0.3333, 0.4588], ["N", 0.6667, 0.6667, 0.4588], ["N", 0.8333, 1.0, 0.4588], ["N", 0.6667, 0.1667, 0.4588], ["N", 0.8333, 0.5, 0.4588], ["N", 0.0, 0.8333, 0.4588], ["N", 1.0, 0.3333, 0.4588], ["Ga", 0.1667, 0.6667, 0.4184], ["Ga", 0.3333, 1.0, 0.4184], ["Ga", 0.1667, 0.1667, 0.4184], ["Ga", 0.3333, 0.5, 0.4184], ["Ga", 0.5, 0.8333, 0.4184], ["Ga", 0.5, 0.3333, 0.4184], ["Ga", 0.6667, 0.6667, 0.4184], ["Ga", 0.8333, 1.0, 0.4184], ["Ga", 0.6667, 0.1667, 0.4184], ["Ga", 0.8333, 0.5, 0.4184], ["Ga", 0.0, 0.8333, 0.4184], ["Ga", 1.0, 0.3333, 0.4184], ["N", 0.0, 0.5, 0.4052], ["N", 0.1667, 0.8333, 0.4052], ["N", 0.0, 0.0, 0.4052], ["N", 0.1667, 0.3333, 0.4052], ["N", 0.3333, 0.6667, 0.4052], ["N", 0.3333, 0.1667, 0.4052], ["N", 0.5, 0.5, 0.4052], ["N", 0.6667, 0.8333, 0.4052], ["N", 0.5, 0.0, 0.4052], ["N", 0.6667, 0.3333, 0.4052], ["N", 0.8333, 0.6667, 0.4052], ["N", 0.8333, 0.1667, 0.4052], ["Ga", 0.0, 0.5, 0.3648], ["Ga", 0.1667, 0.8333, 0.3648], ["Ga", 0.0, 0.0, 0.3648], ["Ga", 0.1667, 0.3333, 0.3648], ["Ga", 0.3333, 0.6667, 0.3648], ["Ga", 0.3333, 0.1667, 0.3648], ["Ga", 0.5, 0.5, 0.3648], ["Ga", 0.6667, 0.8333, 0.3648], ["Ga", 0.5, 0.0, 0.3648], ["Ga", 0.6667, 0.3333, 0.3648], ["Ga", 0.8333, 0.6667, 0.3648], ["Ga", 0.8333, 0.1667, 0.3648], ["N", 0.1667, 0.6667, 0.3515], ["N", 0.3333, 1.0, 0.3515], ["N", 0.1667, 0.1667, 0.3515], ["N", 0.3333, 0.5, 0.3515], ["N", 0.5, 0.8333, 0.3515], ["N", 0.5, 0.3333, 0.3515], ["N", 0.6667, 0.6667, 0.3515], ["N", 0.8333, 1.0, 0.3515], ["N", 0.6667, 0.1667, 0.3515], ["N", 0.8333, 0.5, 0.3515], ["N", 0.0, 0.8333, 0.3515], ["N", 1.0, 0.3333, 0.3515], ["H", 0.3333, 1.0, 0.3305], ["H", 0.1667, 0.1667, 0.3305], ["H", 0.3333, 0.5, 0.3305], ["H", 0.5, 0.8333, 0.3305], ["H", 0.6667, 0.6667, 0.3305], ["H", 0.6667, 0.1667, 0.3305], ["H", 0.8333, 0.5, 0.3305], ["H", 0.0, 0.8333, 0.3305], ["H", 1.0, 0.3333, 0.3305], ["Ga", 0.0015, 0.5028, 0.9975], ["Ga", 0.1667, 0.8337, 0.0002], ["Ga", 0.0008, 0.0046, 0.0001], ["Ga", 0.1722, 0.3387, 0.9998], ["Ga", 0.3376, 0.6692, 0.0061], ["Ga", 0.3348, 0.1667, 0.999], ["Ga", 0.5191, 0.513, 0.9954], ["Ga", 0.6765, 0.8367, 0.0004], ["Ga", 0.504, 0.0017, 0.001], ["Ga", 0.6708, 0.3353, 0.998], ["Ga", 0.8409, 0.6691, 0.0007], ["Ga", 0.8389, 0.1742, 0.0059], ["N", 0.1689, 0.667, 0.0132], ["N", 0.3352, 0.0001, 0.0135], ["N", 0.1717, 0.1714, 0.0127], ["N", 0.3447, 0.504, 0.0111], ["N", 0.5064, 0.8352, 0.0132], ["N", 0.503, 0.3375, 0.0102], ["N", 0.6743, 0.6701, 0.0143], ["N", 0.8363, 0.0045, 0.0149], ["N", 0.6658, 0.168, 0.0142], ["N", 0.8356, 0.4996, 0.0137], ["N", 0.0057, 0.8411, 0.0138], ["N", 0.0116, 0.3452, 0.0148], ["Ga", 0.1646, 0.666, 0.054], ["Ga", 0.333, 0.0001, 0.0535], ["Ga", 0.1673, 0.1668, 0.0531], ["Ga", 0.3355, 0.4986, 0.0533], ["Ga", 0.5027, 0.8352, 0.0542], ["Ga", 0.501, 0.3346, 0.0519], ["Ga", 0.6673, 0.6662, 0.0536], ["Ga", 0.8339, 0.9995, 0.0545], ["Ga", 0.6656, 0.1675, 0.0541], ["Ga", 0.8333, 0.4995, 0.0533], ["Ga", 0.0002, 0.8343, 0.0537], ["Ga", 0.003, 0.3369, 0.0543], ["N", 0.0, 0.5, 0.0668], ["N", 0.1667, 0.8333, 0.0668], ["N", 0.0, 0.0, 0.0668], ["N", 0.1667, 0.3333, 0.0668], ["N", 0.3333, 0.6667, 0.0668], ["N", 0.3333, 0.1667, 0.0668], ["N", 0.5, 0.5, 0.0668], ["N", 0.6667, 0.8333, 0.0668], ["N", 0.5, 0.0, 0.0668], ["N", 0.6667, 0.3333, 0.0668], ["N", 0.8333, 0.6667, 0.0668], ["N", 0.8333, 0.1667, 0.0668], ["Ga", 0.0, 0.5, 0.1072], ["Ga", 0.1667, 0.8333, 0.1072], ["Ga", 0.0, 0.0, 0.1072], ["Ga", 0.1667, 0.3333, 0.1072], ["Ga", 0.3333, 0.6667, 0.1072], ["Ga", 0.3333, 0.1667, 0.1072], ["Ga", 0.5, 0.5, 0.1072], ["Ga", 0.6667, 0.8333, 0.1072], ["Ga", 0.5, 0.0, 0.1072], ["Ga", 0.6667, 0.3333, 0.1072], ["Ga", 0.8333, 0.6667, 0.1072], ["Ga", 0.8333, 0.1667, 0.1072], ["N", 0.1667, 0.6667, 0.1204], ["N", 0.3333, 1.0, 0.1204], ["N", 0.1667, 0.1667, 0.1204], ["N", 0.3333, 0.5, 0.1204], ["N", 0.5, 0.8333, 0.1204], ["N", 0.5, 0.3333, 0.1204], ["N", 0.6667, 0.6667, 0.1204], ["N", 0.8333, 1.0, 0.1204], ["N", 0.6667, 0.1667, 0.1204], ["N", 0.8333, 0.5, 0.1204], ["N", 0.0, 0.8333, 0.1204], ["N", 1.0, 0.3333, 0.1204], ["Ga", 0.1667, 0.6667, 0.1608], ["Ga", 0.3333, 1.0, 0.1608], ["Ga", 0.1667, 0.1667, 0.1608], ["Ga", 0.3333, 0.5, 0.1608], ["Ga", 0.5, 0.8333, 0.1608], ["Ga", 0.5, 0.3333, 0.1608], ["Ga", 0.6667, 0.6667, 0.1608], ["Ga", 0.8333, 1.0, 0.1608], ["Ga", 0.6667, 0.1667, 0.1608], ["Ga", 0.8333, 0.5, 0.1608], ["Ga", 0.0, 0.8333, 0.1608], ["Ga", 1.0, 0.3333, 0.1608], ["N", 0.0, 0.5, 0.1741], ["N", 0.1667, 0.8333, 0.1741], ["N", 0.0, 0.0, 0.1741], ["N", 0.1667, 0.3333, 0.1741], ["N", 0.3333, 0.6667, 0.1741], ["N", 0.3333, 0.1667, 0.1741], ["N", 0.5, 0.5, 0.1741], ["N", 0.6667, 0.8333, 0.1741], ["N", 0.5, 0.0, 0.1741], ["N", 0.6667, 0.3333, 0.1741], ["N", 0.8333, 0.6667, 0.1741], ["N", 0.8333, 0.1667, 0.1741], ["Ga", 0.0, 0.5, 0.2145], ["Ga", 0.1667, 0.8333, 0.2145], ["Ga", 0.0, 0.0, 0.2145], ["Ga", 0.1667, 0.3333, 0.2145], ["Ga", 0.3333, 0.6667, 0.2145], ["Ga", 0.3333, 0.1667, 0.2145], ["Ga", 0.5, 0.5, 0.2145], ["Ga", 0.6667, 0.8333, 0.2145], ["Ga", 0.5, 0.0, 0.2145], ["Ga", 0.6667, 0.3333, 0.2145], ["Ga", 0.8333, 0.6667, 0.2145], ["Ga", 0.8333, 0.1667, 0.2145], ["N", 0.1667, 0.6667, 0.2277], ["N", 0.3333, 1.0, 0.2277], ["N", 0.1667, 0.1667, 0.2277], ["N", 0.3333, 0.5, 0.2277], ["N", 0.5, 0.8333, 0.2277], ["N", 0.5, 0.3333, 0.2277], ["N", 0.6667, 0.6667, 0.2277], ["N", 0.8333, 1.0, 0.2277], ["N", 0.6667, 0.1667, 0.2277], ["N", 0.8333, 0.5, 0.2277], ["N", 0.0, 0.8333, 0.2277], ["N", 1.0, 0.3333, 0.2277], ["H", 0.3333, 1.0, 0.2487], ["H", 0.1667, 0.1667, 0.2487], ["H", 0.3333, 0.5, 0.2487], ["H", 0.5, 0.8333, 0.2487], ["H", 0.6667, 0.6667, 0.2487], ["H", 0.6667, 0.1667, 0.2487], ["H", 0.8333, 0.5, 0.2487], ["H", 0.0, 0.8333, 0.2487], ["H", 1.0, 0.3333, 0.2487], ["O", 0.4463, 0.1026, 0.655], ["O", 0.7465, 0.187, 0.784], ["O", 0.4122, 0.3167, 0.6556], ["O", 0.4612, 0.5381, 0.835], ["Si", 0.2972, 0.4752, 0.8298], ["O", 0.0002, 0.3862, 0.6574], ["O", 0.2118, 0.5612, 0.8265], ["O", 0.3345, 0.4652, 0.7432], ["N", 0.8958, 0.9696, 0.7022], ["O", 0.0061, 0.1536, 0.9075], ["O", 0.7083, 0.8343, 0.9639], ["Ta", 0.3573, 0.1658, 0.734], ["Si", 0.3774, 0.1346, 0.8333], ["O", 0.788, 0.6895, 0.8699], ["Si", 0.1144, 0.9917, 0.631], ["N", 0.0976, 0.8339, 0.6222], ["Si", 0.8848, 0.1869, 0.895], ["Si", 0.003, 0.2714, 0.6364], ["O", 0.2827, 0.2229, 0.7644], ["Si", 0.8406, 0.3419, 0.9496], ["O", 0.6976, 0.7184, 0.6935], ["Si", 0.5328, 0.4248, 0.6342], ["O", 0.4069, 0.0446, 0.8107], ["O", 0.7991, 0.5512, 0.7214], ["Si", 0.8889, 0.7666, 0.8964], ["O", 0.2773, 0.1178, 0.619], ["O", 0.7203, 0.1045, 0.8343], ["O", 0.3948, 0.858, 0.6693], ["N", 0.0021, 0.7143, 0.9116], ["O", 0.869, 0.7999, 0.749], ["O", 0.3072, 0.2733, 0.7088], ["O", 0.6203, 0.5583, 0.6539], ["O", 0.0126, 0.0281, 0.6145], ["O", 0.9335, 0.8586, 0.8292], ["N", 0.1566, 0.807, 0.9606], ["N", 0.8614, 0.6895, 0.9623], ["O", 0.249, 0.8069, 0.7834], ["Si", 0.7249, 0.7079, 0.9506], ["Si", 0.0372, 0.2594, 0.8459], ["O", 0.2051, 0.3515, 0.8517], ["O", 0.9958, 0.0976, 0.8482], ["Si", 0.9676, 0.6361, 0.716], ["N", 0.8816, 0.2184, 0.7006], ["O", 0.7562, 0.307, 0.7329], ["Si", 0.8102, 0.5262, 0.8025], ["N", 0.7124, 0.5891, 0.8196], ["O", 0.4298, 0.0999, 0.862], ["O", 0.847, 0.1589, 0.6188], ["O", 0.1286, 0.338, 0.6155], ["Si", 0.5367, 0.4672, 0.817], ["Si", 0.1423, 0.8401, 0.8916], ["O", 0.692, 0.317, 0.9606], ["O", 0.8686, 0.2265, 0.9695], ["O", 0.7415, 0.4652, 0.7725], ["O", 0.1611, 0.3422, 0.9612], ["Ta", 0.0008, 0.2002, 0.945], ["Si", 0.693, 0.0371, 0.7693], ["Si", 0.0135, 0.3892, 0.6911], ["Si", 0.3373, 0.3876, 0.7714], ["Si", 0.8057, 0.2455, 0.8147], ["Si", 0.7752, 0.7462, 0.8397], ["Si", 0.0956, 0.6766, 0.7756], ["O", 0.7328, 0.8727, 0.6137], ["O", 0.7734, 0.7574, 0.9183], ["O", 0.5782, 0.5639, 0.9592], ["Si", 0.7185, 0.9937, 0.6293], ["N", 0.6429, 0.3696, 0.6206], ["N", 0.0394, 0.9098, 0.8807], ["O", 0.0113, 0.1663, 0.6594], ["O", 0.0576, 0.6943, 0.7444], ["Si", 0.8142, 0.4788, 0.6264], ["O", 0.322, 0.7076, 0.6191], ["O", 0.1307, 0.0224, 0.7284], ["N", 0.3125, 0.9386, 0.9068], ["O", 0.8339, 0.6339, 0.6117], ["O", 0.7459, 0.0012, 0.6625], ["Si", 0.3354, 0.1527, 0.652], ["Si", 0.7241, 0.1711, 0.7156], ["Si", 0.0503, 0.9855, 0.8487], ["O", 0.4026, 0.0552, 0.7583], ["O", 0.4938, 0.4571, 0.7847], ["Si", 0.1519, 0.9546, 0.6974], ["O", 0.4308, 0.5401, 0.6924], ["Si", 0.4411, 0.0116, 0.6817], ["N", 0.9737, 0.5106, 0.958], ["O", 0.9724, 0.6495, 0.7978], ["O", 0.9514, 0.2909, 0.8689], ["O", 0.2083, 0.0694, 0.8358], ["Si", 0.3832, 0.9438, 0.8735], ["O", 0.8265, 0.0081, 0.7692], ["O", 0.8893, 0.82, 0.6538], ["O", 0.9882, 0.0497, 0.9637], ["O", 0.5965, 0.1103, 0.6941], ["O", 0.4687, 0.3036, 0.8278], ["N", 0.0022, 0.7861, 0.6975], ["Ta", 0.9367, 0.973, 0.742], ["O", 0.449, 0.4597, 0.6119], ["Si", 0.9419, 0.7262, 0.6371], ["N", 0.2445, 0.4048, 0.7968], ["Si", 0.308, 0.42, 0.7106], ["O", 0.4738, 0.9711, 0.9633], ["Si", 0.8851, 0.089, 0.6814], ["O", 0.2235, 0.8221, 0.8638], ["N", 0.8694, 0.2686, 0.922], ["Si", 0.8622, 0.811, 0.6873], ["O", 0.5049, 0.9088, 0.8647], ["O", 0.0046, 0.5223, 0.7027], ["N", 0.3224, 0.0096, 0.7048], ["O", 0.16, 0.4044, 0.7013], ["O", 0.6722, 0.0409, 0.7365], ["Si", 0.9934, 0.6728, 0.9474], ["Si", 0.7062, 0.4164, 0.7409], ["O", 0.5348, 0.9333, 0.7818], ["Si", 0.1178, 0.4483, 0.801], ["N", 0.9818, 0.3029, 0.8159], ["Si", 0.3971, 0.9562, 0.7833], ["O", 0.0912, 0.526, 0.7759], ["O", 0.7557, 0.0384, 0.884], ["O", 0.8973, 0.5777, 0.6533], ["O", 0.7913, 0.386, 0.819], ["N", 0.5545, 0.9626, 0.622], ["O", 0.9106, 0.4303, 0.611], ["O", 0.521, 0.7314, 0.6539], ["N", 0.1708, 0.0359, 0.6651], ["O", 0.5397, 0.3282, 0.7346], ["Si", 0.4419, 0.8104, 0.6405], ["O", 0.6942, 0.8417, 0.8434], ["Si", 0.5622, 0.6384, 0.6731], ["Si", 0.6706, 0.9701, 0.8556], ["Ta", 0.3215, 0.968, 0.9467], ["O", 0.3191, 0.1228, 0.9614]]}, "structure_after_r2scan": {"lattice_angstrom": [[9.567, 5.524, 0.0], [-9.567, 5.524, 0.0], [0.0, 0.0, 48.441]], "sites_fractional": [["Ga", 0.9888, 0.4927, 0.5765], ["Ga", 0.1544, 0.8272, 0.5834], ["Ga", 0.9942, 0.0015, 0.5774], ["Ga", 0.1642, 0.3343, 0.5788], ["Ga", 0.3291, 0.6688, 0.5819], ["Ga", 0.3259, 0.1599, 0.5791], ["Ga", 0.4914, 0.4971, 0.5762], ["Ga", 0.6689, 0.8339, 0.5783], ["Ga", 0.5061, 0.9916, 0.5848], ["Ga", 0.6562, 0.3323, 0.5807], ["Ga", 0.8294, 0.6647, 0.574], ["Ga", 0.8353, 0.1713, 0.5778], ["N", 0.1588, 0.665, 0.568], ["N", 0.3323, 0.9917, 0.57], ["N", 0.1665, 0.1682, 0.5655], ["N", 0.326, 0.5035, 0.5658], ["N", 0.4983, 0.8293, 0.5664], ["N", 0.4907, 0.3256, 0.5655], ["N", 0.6616, 0.6646, 0.565], ["N", 0.8319, 0.0048, 0.5642], ["N", 0.6623, 0.1658, 0.5686], ["N", 0.8223, 0.4939, 0.5635], ["N", 0.9974, 0.8349, 0.5651], ["N", 0.9981, 0.3321, 0.5643], ["Ga", 0.1664, 0.6675, 0.5267], ["Ga", 0.3338, 0.9978, 0.5276], ["Ga", 0.1674, 0.1676, 0.5255], ["Ga", 0.3314, 0.5012, 0.5258], ["Ga", 0.4993, 0.8329, 0.5264], ["Ga", 0.4992, 0.3316, 0.5255], ["Ga", 0.6657, 0.667, 0.5249], ["Ga", 0.8334, 0.0008, 0.5248], ["Ga", 0.6651, 0.1661, 0.5269], ["Ga", 0.8314, 0.4981, 0.5244], ["Ga", 0.0014, 0.8345, 0.5252], ["Ga", 0.9998, 0.3326, 0.5248], ["N", 0.0, 0.5, 0.5124], ["N", 0.1667, 0.8333, 0.5124], ["N", 0.0, 0.0, 0.5124], ["N", 0.1667, 0.3333, 0.5124], ["N", 0.3333, 0.6667, 0.5124], ["N", 0.3333, 0.1667, 0.5124], ["N", 0.5, 0.5, 0.5124], ["N", 0.6667, 0.8333, 0.5124], ["N", 0.5, 0.0, 0.5124], ["N", 0.6667, 0.3333, 0.5124], ["N", 0.8333, 0.6667, 0.5124], ["N", 0.8333, 0.1667, 0.5124], ["Ga", 0.0, 0.5, 0.472], ["Ga", 0.1667, 0.8333, 0.472], ["Ga", 0.0, 0.0, 0.472], ["Ga", 0.1667, 0.3333, 0.472], ["Ga", 0.3333, 0.6667, 0.472], ["Ga", 0.3333, 0.1667, 0.472], ["Ga", 0.5, 0.5, 0.472], ["Ga", 0.6667, 0.8333, 0.472], ["Ga", 0.5, 0.0, 0.472], ["Ga", 0.6667, 0.3333, 0.472], ["Ga", 0.8333, 0.6667, 0.472], ["Ga", 0.8333, 0.1667, 0.472], ["N", 0.1667, 0.6667, 0.4588], ["N", 0.3333, 1.0, 0.4588], ["N", 0.1667, 0.1667, 0.4588], ["N", 0.3333, 0.5, 0.4588], ["N", 0.5, 0.8333, 0.4588], ["N", 0.5, 0.3333, 0.4588], ["N", 0.6667, 0.6667, 0.4588], ["N", 0.8333, 1.0, 0.4588], ["N", 0.6667, 0.1667, 0.4588], ["N", 0.8333, 0.5, 0.4588], ["N", 0.0, 0.8333, 0.4588], ["N", 1.0, 0.3333, 0.4588], ["Ga", 0.1667, 0.6667, 0.4184], ["Ga", 0.3333, 1.0, 0.4184], ["Ga", 0.1667, 0.1667, 0.4184], ["Ga", 0.3333, 0.5, 0.4184], ["Ga", 0.5, 0.8333, 0.4184], ["Ga", 0.5, 0.3333, 0.4184], ["Ga", 0.6667, 0.6667, 0.4184], ["Ga", 0.8333, 1.0, 0.4184], ["Ga", 0.6667, 0.1667, 0.4184], ["Ga", 0.8333, 0.5, 0.4184], ["Ga", 0.0, 0.8333, 0.4184], ["Ga", 1.0, 0.3333, 0.4184], ["N", 0.0, 0.5, 0.4052], ["N", 0.1667, 0.8333, 0.4052], ["N", 0.0, 0.0, 0.4052], ["N", 0.1667, 0.3333, 0.4052], ["N", 0.3333, 0.6667, 0.4052], ["N", 0.3333, 0.1667, 0.4052], ["N", 0.5, 0.5, 0.4052], ["N", 0.6667, 0.8333, 0.4052], ["N", 0.5, 0.0, 0.4052], ["N", 0.6667, 0.3333, 0.4052], ["N", 0.8333, 0.6667, 0.4052], ["N", 0.8333, 0.1667, 0.4052], ["Ga", 0.0, 0.5, 0.3648], ["Ga", 0.1667, 0.8333, 0.3648], ["Ga", 0.0, 0.0, 0.3648], ["Ga", 0.1667, 0.3333, 0.3648], ["Ga", 0.3333, 0.6667, 0.3648], ["Ga", 0.3333, 0.1667, 0.3648], ["Ga", 0.5, 0.5, 0.3648], ["Ga", 0.6667, 0.8333, 0.3648], ["Ga", 0.5, 0.0, 0.3648], ["Ga", 0.6667, 0.3333, 0.3648], ["Ga", 0.8333, 0.6667, 0.3648], ["Ga", 0.8333, 0.1667, 0.3648], ["N", 0.1667, 0.6667, 0.3515], ["N", 0.3333, 1.0, 0.3515], ["N", 0.1667, 0.1667, 0.3515], ["N", 0.3333, 0.5, 0.3515], ["N", 0.5, 0.8333, 0.3515], ["N", 0.5, 0.3333, 0.3515], ["N", 0.6667, 0.6667, 0.3515], ["N", 0.8333, 1.0, 0.3515], ["N", 0.6667, 0.1667, 0.3515], ["N", 0.8333, 0.5, 0.3515], ["N", 0.0, 0.8333, 0.3515], ["N", 1.0, 0.3333, 0.3515], ["H", 0.3333, 1.0, 0.3305], ["H", 0.1667, 0.1667, 0.3305], ["H", 0.3333, 0.5, 0.3305], ["H", 0.5, 0.8333, 0.3305], ["H", 0.6667, 0.6667, 0.3305], ["H", 0.6667, 0.1667, 0.3305], ["H", 0.8333, 0.5, 0.3305], ["H", 0.0, 0.8333, 0.3305], ["H", 1.0, 0.3333, 0.3305], ["Ga", 0.0015, 0.5013, 0.9978], ["Ga", 0.1659, 0.832, 0.0003], ["Ga", 0.0013, 0.0031, 0.0003], ["Ga", 0.1723, 0.337, 0.9997], ["Ga", 0.3376, 0.6683, 0.0058], ["Ga", 0.335, 0.1655, 0.9985], ["Ga", 0.5191, 0.5114, 0.9954], ["Ga", 0.6766, 0.8347, 0.0], ["Ga", 0.5039, 0.0, 0.0009], ["Ga", 0.6724, 0.3345, 0.9977], ["Ga", 0.8406, 0.6673, 0.0006], ["Ga", 0.8388, 0.1723, 0.0058], ["N", 0.1687, 0.6655, 0.0133], ["N", 0.3352, 0.999, 0.0134], ["N", 0.1723, 0.1703, 0.0128], ["N", 0.3445, 0.5029, 0.011], ["N", 0.5069, 0.834, 0.0131], ["N", 0.5039, 0.336, 0.01], ["N", 0.6743, 0.6686, 0.0143], ["N", 0.8363, 0.0029, 0.0147], ["N", 0.6662, 0.1668, 0.014], ["N", 0.836, 0.4982, 0.0137], ["N", 0.0053, 0.8394, 0.0138], ["N", 0.0116, 0.3436, 0.0147], ["Ga", 0.1647, 0.6659, 0.054], ["Ga", 0.333, 0.0001, 0.0534], ["Ga", 0.1675, 0.1667, 0.0531], ["Ga", 0.3355, 0.4984, 0.0532], ["Ga", 0.5028, 0.8351, 0.0541], ["Ga", 0.5011, 0.3343, 0.0518], ["Ga", 0.6675, 0.6662, 0.0535], ["Ga", 0.8337, 0.9993, 0.0543], ["Ga", 0.6656, 0.1675, 0.054], ["Ga", 0.8332, 0.4994, 0.0533], ["Ga", 0.0001, 0.8341, 0.0537], ["Ga", 0.003, 0.3368, 0.0541], ["N", 0.0, 0.5, 0.0668], ["N", 0.1667, 0.8333, 0.0668], ["N", 0.0, 0.0, 0.0668], ["N", 0.1667, 0.3333, 0.0668], ["N", 0.3333, 0.6667, 0.0668], ["N", 0.3333, 0.1667, 0.0668], ["N", 0.5, 0.5, 0.0668], ["N", 0.6667, 0.8333, 0.0668], ["N", 0.5, 0.0, 0.0668], ["N", 0.6667, 0.3333, 0.0668], ["N", 0.8333, 0.6667, 0.0668], ["N", 0.8333, 0.1667, 0.0668], ["Ga", 0.0, 0.5, 0.1072], ["Ga", 0.1667, 0.8333, 0.1072], ["Ga", 0.0, 0.0, 0.1072], ["Ga", 0.1667, 0.3333, 0.1072], ["Ga", 0.3333, 0.6667, 0.1072], ["Ga", 0.3333, 0.1667, 0.1072], ["Ga", 0.5, 0.5, 0.1072], ["Ga", 0.6667, 0.8333, 0.1072], ["Ga", 0.5, 0.0, 0.1072], ["Ga", 0.6667, 0.3333, 0.1072], ["Ga", 0.8333, 0.6667, 0.1072], ["Ga", 0.8333, 0.1667, 0.1072], ["N", 0.1667, 0.6667, 0.1204], ["N", 0.3333, 1.0, 0.1204], ["N", 0.1667, 0.1667, 0.1204], ["N", 0.3333, 0.5, 0.1204], ["N", 0.5, 0.8333, 0.1204], ["N", 0.5, 0.3333, 0.1204], ["N", 0.6667, 0.6667, 0.1204], ["N", 0.8333, 1.0, 0.1204], ["N", 0.6667, 0.1667, 0.1204], ["N", 0.8333, 0.5, 0.1204], ["N", 0.0, 0.8333, 0.1204], ["N", 1.0, 0.3333, 0.1204], ["Ga", 0.1667, 0.6667, 0.1608], ["Ga", 0.3333, 1.0, 0.1608], ["Ga", 0.1667, 0.1667, 0.1608], ["Ga", 0.3333, 0.5, 0.1608], ["Ga", 0.5, 0.8333, 0.1608], ["Ga", 0.5, 0.3333, 0.1608], ["Ga", 0.6667, 0.6667, 0.1608], ["Ga", 0.8333, 1.0, 0.1608], ["Ga", 0.6667, 0.1667, 0.1608], ["Ga", 0.8333, 0.5, 0.1608], ["Ga", 0.0, 0.8333, 0.1608], ["Ga", 1.0, 0.3333, 0.1608], ["N", 0.0, 0.5, 0.1741], ["N", 0.1667, 0.8333, 0.1741], ["N", 0.0, 0.0, 0.1741], ["N", 0.1667, 0.3333, 0.1741], ["N", 0.3333, 0.6667, 0.1741], ["N", 0.3333, 0.1667, 0.1741], ["N", 0.5, 0.5, 0.1741], ["N", 0.6667, 0.8333, 0.1741], ["N", 0.5, 0.0, 0.1741], ["N", 0.6667, 0.3333, 0.1741], ["N", 0.8333, 0.6667, 0.1741], ["N", 0.8333, 0.1667, 0.1741], ["Ga", 0.0, 0.5, 0.2145], ["Ga", 0.1667, 0.8333, 0.2145], ["Ga", 0.0, 0.0, 0.2145], ["Ga", 0.1667, 0.3333, 0.2145], ["Ga", 0.3333, 0.6667, 0.2145], ["Ga", 0.3333, 0.1667, 0.2145], ["Ga", 0.5, 0.5, 0.2145], ["Ga", 0.6667, 0.8333, 0.2145], ["Ga", 0.5, 0.0, 0.2145], ["Ga", 0.6667, 0.3333, 0.2145], ["Ga", 0.8333, 0.6667, 0.2145], ["Ga", 0.8333, 0.1667, 0.2145], ["N", 0.1667, 0.6667, 0.2277], ["N", 0.3333, 1.0, 0.2277], ["N", 0.1667, 0.1667, 0.2277], ["N", 0.3333, 0.5, 0.2277], ["N", 0.5, 0.8333, 0.2277], ["N", 0.5, 0.3333, 0.2277], ["N", 0.6667, 0.6667, 0.2277], ["N", 0.8333, 1.0, 0.2277], ["N", 0.6667, 0.1667, 0.2277], ["N", 0.8333, 0.5, 0.2277], ["N", 0.0, 0.8333, 0.2277], ["N", 1.0, 0.3333, 0.2277], ["H", 0.3333, 1.0, 0.2487], ["H", 0.1667, 0.1667, 0.2487], ["H", 0.3333, 0.5, 0.2487], ["H", 0.5, 0.8333, 0.2487], ["H", 0.6667, 0.6667, 0.2487], ["H", 0.6667, 0.1667, 0.2487], ["H", 0.8333, 0.5, 0.2487], ["H", 0.0, 0.8333, 0.2487], ["H", 1.0, 0.3333, 0.2487], ["O", 0.4486, 0.1031, 0.6546], ["O", 0.7418, 0.1773, 0.7839], ["O", 0.413, 0.3167, 0.6553], ["O", 0.4589, 0.5272, 0.835], ["Si", 0.295, 0.4644, 0.8297], ["O", 0.0028, 0.3848, 0.6575], ["O", 0.2082, 0.5492, 0.8271], ["O", 0.3362, 0.4616, 0.7432], ["N", 0.9028, 0.9691, 0.7019], ["O", 0.0078, 0.1477, 0.9076], ["O", 0.707, 0.8296, 0.9636], ["Ta", 0.3595, 0.1619, 0.7341], ["Si", 0.3756, 0.1235, 0.833], ["O", 0.7873, 0.6802, 0.8701], ["Si", 0.1169, 0.9896, 0.631], ["N", 0.1003, 0.8321, 0.6221], ["Si", 0.8863, 0.1802, 0.8948], ["Si", 0.0061, 0.2708, 0.6364], ["O", 0.2803, 0.2174, 0.7639], ["Si", 0.8436, 0.337, 0.9495], ["O", 0.7017, 0.7205, 0.6937], ["Si", 0.5359, 0.4258, 0.6345], ["O", 0.4077, 0.033, 0.811], ["O", 0.8002, 0.5478, 0.7212], ["Si", 0.8885, 0.7596, 0.8963], ["O", 0.2796, 0.1169, 0.6189], ["O", 0.7195, 0.0951, 0.8343], ["O", 0.4008, 0.8598, 0.6691], ["N", 0.0019, 0.7086, 0.9118], ["O", 0.8745, 0.7994, 0.7477], ["O", 0.3112, 0.2713, 0.7085], ["O", 0.6241, 0.5569, 0.6546], ["O", 0.0151, 0.0258, 0.6145], ["O", 0.9313, 0.8466, 0.829], ["N", 0.1551, 0.8039, 0.9609], ["N", 0.8602, 0.6839, 0.9622], ["O", 0.2479, 0.7987, 0.7833], ["Si", 0.7241, 0.7031, 0.9503], ["Si", 0.0356, 0.2472, 0.8453], ["O", 0.2036, 0.3369, 0.8509], ["O", 0.992, 0.085, 0.8477], ["Si", 0.9692, 0.6327, 0.7161], ["N", 0.8864, 0.2168, 0.7008], ["O", 0.7621, 0.306, 0.733], ["Si", 0.8101, 0.5179, 0.8028], ["N", 0.7106, 0.579, 0.8198], ["O", 0.4271, 0.0907, 0.8621], ["O", 0.8507, 0.1586, 0.6188], ["O", 0.1312, 0.3377, 0.6154], ["Si", 0.5346, 0.4567, 0.817], ["Si", 0.1414, 0.8326, 0.8916], ["O", 0.695, 0.3126, 0.9606], ["O", 0.8701, 0.2202, 0.9692], ["O", 0.7431, 0.4601, 0.7726], ["O", 0.1637, 0.3372, 0.961], ["Ta", 0.0032, 0.1945, 0.9451], ["Si", 0.6902, 0.0295, 0.7685], ["Si", 0.0176, 0.3877, 0.6912], ["Si", 0.3378, 0.3824, 0.7712], ["Si", 0.8039, 0.2354, 0.8145], ["Si", 0.7733, 0.7357, 0.8399], ["Si", 0.0942, 0.6686, 0.7759], ["O", 0.7355, 0.8722, 0.6136], ["O", 0.7729, 0.7513, 0.9181], ["O", 0.577, 0.5598, 0.9592], ["Si", 0.7223, 0.9933, 0.6294], ["N", 0.6446, 0.3694, 0.6207], ["N", 0.0388, 0.9016, 0.8805], ["O", 0.0156, 0.166, 0.6592], ["O", 0.0568, 0.6881, 0.7447], ["Si", 0.8158, 0.4773, 0.6264], ["O", 0.3264, 0.7076, 0.619], ["O", 0.1355, 0.0194, 0.728], ["N", 0.311, 0.9326, 0.907], ["O", 0.8378, 0.6331, 0.6117], ["O", 0.7509, 0.0002, 0.6625], ["Si", 0.3371, 0.1527, 0.6519], ["Si", 0.7279, 0.1706, 0.7153], ["Si", 0.0488, 0.9747, 0.8482], ["O", 0.3999, 0.0486, 0.7586], ["O", 0.4937, 0.4493, 0.7846], ["Si", 0.1564, 0.9522, 0.6973], ["O", 0.4353, 0.5399, 0.6927], ["Si", 0.4469, 0.0138, 0.6813], ["N", 0.9757, 0.5067, 0.9582], ["O", 0.9721, 0.6421, 0.7983], ["O", 0.9533, 0.2821, 0.8686], ["O", 0.2058, 0.0566, 0.835], ["Si", 0.3826, 0.9357, 0.8738], ["O", 0.8237, 0.0017, 0.7681], ["O", 0.8929, 0.8176, 0.6539], ["O", 0.9894, 0.0431, 0.9637], ["O", 0.6035, 0.1162, 0.693], ["O", 0.4655, 0.2921, 0.8271], ["N", 0.0057, 0.7829, 0.6975], ["Ta", 0.9413, 0.973, 0.7417], ["O", 0.4565, 0.4665, 0.6123], ["Si", 0.9457, 0.724, 0.6374], ["N", 0.2445, 0.3995, 0.7964], ["Si", 0.312, 0.4178, 0.7105], ["O", 0.472, 0.968, 0.9633], ["Si", 0.8903, 0.0882, 0.6814], ["O", 0.223, 0.8126, 0.8644], ["N", 0.8716, 0.2634, 0.9218], ["Si", 0.8665, 0.8095, 0.6875], ["O", 0.5051, 0.9016, 0.8652], ["O", 0.0077, 0.5201, 0.7028], ["N", 0.3272, 0.0082, 0.7044], ["O", 0.1651, 0.4038, 0.7008], ["O", 0.6695, 0.0381, 0.7358], ["Si", 0.9932, 0.6679, 0.9475], ["Si", 0.7089, 0.4128, 0.7409], ["O", 0.532, 0.9235, 0.7806], ["Si", 0.1158, 0.4397, 0.8011], ["N", 0.9799, 0.2913, 0.8153], ["Si", 0.3958, 0.9475, 0.7831], ["O", 0.0881, 0.5173, 0.7762], ["O", 0.7567, 0.031, 0.8842], ["O", 0.8989, 0.575, 0.6534], ["O", 0.7911, 0.3768, 0.8189], ["N", 0.5584, 0.9626, 0.622], ["O", 0.9132, 0.4303, 0.611], ["O", 0.5248, 0.7308, 0.6541], ["N", 0.1735, 0.0343, 0.665], ["O", 0.5421, 0.3231, 0.7347], ["Si", 0.4461, 0.8101, 0.6405], ["O", 0.6933, 0.8325, 0.8439], ["Si", 0.5662, 0.6385, 0.6735], ["Si", 0.6705, 0.9618, 0.8559], ["Ta", 0.3199, 0.9641, 0.9467], ["O", 0.3182, 0.1202, 0.9611]]}, "definitions": "The barrier for holes is the channel's valence edge less the insulator's, and that for electrons is the insulator's conduction edge less the channel's. By our own rule, the glass's valence edge passes over one filled level for every 20 anions, which in oxides usually puts it 0.2 to 0.7 eV under the highest, and with nitrogen can put it further. Its conduction edge passes over up to as many empty levels that are spread over fewer than ten atoms.", "run_times": ["r²SCAN and HSE06 on the channel's crystal (4 atoms): 11 s on 16 vCPUs (Intel Xeon).", "melt, quench and vibrations of the glass with PET-MAD, 6 runs (115 atoms): 1,166 to 3,035 s each on 4 vCPUs (AMD EPYC, Intel Xeon).", "r²SCAN relaxation of the glass in the DFT code, 6 runs (115 atoms): 168 to 322 s each on 16 vCPUs (Intel Xeon).", "levels of the glass in the DFT code, once with HSE06 and twice with dielectric-dependent PBE0, 6 runs (115 atoms): 246 to 887 s each on 16 vCPUs (Intel Xeon).", "melt and quench of the insulator on the channel with PET-MAD, 10 runs (299 atoms): 1,295 to 3,279 s each on 16 vCPUs (AMD EPYC).", "r²SCAN relaxation of the stack in the DFT code, 10 runs (389 atoms): 381 to 1,177 s each on 16 vCPUs (Intel Xeon)."]}